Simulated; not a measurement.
{"formula": "Al5P3S3", "space_group": "Pmm2", "property": "elastic stiffness", "method": {"name": "r²SCAN, from the stresses under strains of about 1% with the atoms relaxed, at 0 K", "program": "dft", "known_error": "In our tests of r²SCAN on semiconductors and insulators without moments, the bulk modulus was typically 6% from the measured one (167 crystals), and the shear modulus 4%, mostly too high (57)."}, "notes": ["The constants are the independent ones, in Voigt's notation, with x along a and y in the plane of a and b.", "The first three moduli are a polycrystal's, as Hill's means of Reuss's and Voigt's bounds, and they give the sound speeds and the Debye temperature. The hydrostatic bulk modulus is a single crystal's, in the limit of zero pressure. The minimum conductivity is Cahill's estimate of what vibrations alone would carry in the same solid fully disordered, at high temperature, and isn't the crystal's.", "An elastically stable crystal can still have unstable vibrations.", "The remaining notes are on the crystal's structure and ground state.", "The gap in r²SCAN is typically 20 to 30% too narrow, by our tests."], "values": {"bulk_modulus_GPa": 59.8, "shear_modulus_GPa": 33.9, "young_modulus_GPa": 85.4, "poisson_ratio": 0.26, "elastically_stable": true, "elastic_constants_GPa": {"C11": 138, "C12": 15.4, "C13": 41.6, "C22": 124, "C23": 38.4, "C33": 88.5, "C44": 35.1, "C55": 49.0, "C66": 16.6}, "density_g_per_cm3": 2.29, "hydrostatic_bulk_modulus_GPa": 59.6, "bulk_modulus_bounds_GPa": [59.6, 60.1], "shear_modulus_bounds_GPa": [30.6, 37.1], "universal_anisotropy_index": 1.1, "bulk_over_shear_modulus": 1.77, "young_moduli_along_x_y_z_GPa": [119, 107, 66.6], "linear_compressibilities_along_x_y_z_per_TPa": [4.59, 5.41, 6.8], "longitudinal_sound_speed_km_per_s": 6.77, "transverse_sound_speed_km_per_s": 3.84, "mean_sound_speed_km_per_s": 4.27, "debye_temperature_K": 459, "minimum_lattice_thermal_conductivity_W_per_m_K": 1.0}, "structure": {"cell": {"a": 3.793, "b": 11.369, "c": 5.44}, "sites": [["Al", "1a", 0, 0, 0], ["Al", "2g", 0, 0.3432, 0.0155], ["Al", "2h", 0.5, 0.171, 0.5041], ["P", "1c", 0.5, 0, 0.2571], ["P", "2g", 0, 0.1739, 0.7588], ["S", "1b", 0, 0.5, 0.7837], ["S", "2h", 0.5, 0.336, 0.2645]], "relaxed_in": "r²SCAN", "starting_structure": "a calculated one from the Alexandria database"}, "ground_state": {"method": "r²SCAN", "program": "dft", "energy_above_hull_meV_per_atom": 11, "magnetic_order": "none"}, "run_times": {"this_property": ["r²SCAN relaxation in a fixed cell for the elastic constants, 6 runs (11 atoms, 80 k-points): from 10 s (4 steps) to 16 s (5 steps) on 16 vCPUs (AMD EPYC), summing to 75 s.", "r²SCAN relaxation in a fixed cell for the elastic constants (11 atoms, 80 k-points, 2 steps): 14 s on 4 vCPUs (AMD EPYC).", "Together these used 21 vCPU-minutes."]}}